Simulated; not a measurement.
{"formula": "TbTaO4", "space_group": "C2/c", "property": "electronic permittivity and Born charges", "method": {"name": "HSE06 perturbation theory, with the ions held, on the structure from r²SCAN", "program": "our DFT code", "known_error": "In our tests of HSE06 on 19 crystals without moments, the electronic permittivity was typically 2% from the measured one, and at worst 35% too low, but no tested crystal had 4f in the core."}, "notes": ["The indices and the reflectance, at normal incidence, hold well below the gap and above the vibrations, and the polarisability is by Clausius and Mossotti's relation. A single permittivity is a mean over directions, and the single index and the reflectance follow from the mean electronic permittivity. The principal indices are listed lowest first, and the birefringence is their spread.", "Tensors have x along a and y in the plane of a and b, and a Born tensor is that of the atom at its site's listed position, with a row for each direction of the field. An element's sites are numbered in the structure's order.", "The structure's stability wasn't tested in HSE06.", "The values leave out spin–orbit coupling.", "The remaining notes are on the crystal's structure and ground state.", "Tb is calculated as trivalent, with its 4f electrons held in the core, so their moment and levels are left out. Its PAW file is pslibrary's, regenerated with an added f projector that was set by agreement with VASP.", "Tb's filled 4f level can really lie above the anions' bands, and narrow the gap greatly.", "The gap in r²SCAN is usually too narrow, unless a real 4f level lies inside it.", "The ground state's values with spin–orbit coupling are our DFT code's without it, plus the changes that VASP finds in r²SCAN, since our DFT code can't add it with our PAW files that hold 4f electrons in the core."], "values": {"electronic_permittivity": 4.1, "refractive_index": 2.02, "principal_refractive_indices": [1.985, 1.995, 2.092], "birefringence": 0.107, "reflectance_below_the_gap": 0.115, "electronic_polarisability_Å3_per_formula_unit": 9.0, "electronic_permittivity_tensor": [[4.24, 0, -0.2], [0, 3.98, 0], [-0.2, 0, 4.08]], "born_charges_e": [{"site": "Tb", "mean": 4.18, "tensor": [[4.42, 0, 0.05], [0, 3.89, 0], [0.38, 0, 4.22]]}, {"site": "Ta", "mean": 5.53, "tensor": [[5.81, 0, -0.83], [0, 5.39, 0], [-1.21, 0, 5.39]]}, {"site": "O1", "mean": -2.43, "tensor": [[-3.21, 0.94, 0.34], [0.92, -2.54, -0.55], [0.38, -0.48, -1.54]]}, {"site": "O2", "mean": -2.43, "tensor": [[-1.91, 0.19, 0.05], [0.13, -2.1, -0.5], [0.03, -0.58, -3.27]]}]}, "structure": {"cell": {"a": 7.01, "b": 10.995, "c": 5.07, "beta": 130.61}, "sites": [["Tb", "4e", 0, 0.1313, 0.25], ["Ta", "4e", 0, 0.6017, 0.25], ["O", "8f", 0.1564, 0.2905, 0.6602], ["O", "8f", 0.2421, 0.4686, 0.21]], "relaxed_in": "r²SCAN", "starting_structure": "a calculated one from the Materials Project"}, "ground_state": {"method": "r²SCAN", "program": "our DFT code", "energy_above_hull_meV_per_atom": 0, "magnetic_order_without_4f_moments": "none"}, "notes_on_the_results": {"notes": ["The field's first k-mesh was too coarse, so HSE06's response is from a finer one."]}, "run_times": {"this_property": ["Our DFT code, HSE06 single point (12 atoms, 16 k-points): 22 s on 16 vCPUs (Intel Xeon).", "Our DFT code, HSE06 DFPT permittivity and Born charges with their ground state, 2 runs (12 atoms): 3.5 min (16 k-points) and 6.8 min (75 k-points) on 16 vCPUs (Intel Xeon).", "Together these used 2.8 vCPU-hours."]}}